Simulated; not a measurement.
{"formula": "Y2Si(PO4)2(P2O7)", "space_group": "P2_12_12", "property": "refractive index and optical absorption", "method": {"name": "r²SCAN by independent particles, moved to HSE06's gap, without excitons, local fields, phonons or spin–orbit coupling", "program": "dft", "known_error": "In our tests on 54 crystals with direct gaps over 1.2 eV, it missed the refractive index measured below the gap by 3% on average, while Abbe numbers were about a quarter too high, and absorption near the edge was often only half the measured."}, "notes": ["The onsets share the error of HSE06's gap. In our tests on 19 crystals other than halides to which it gave over 6 eV, HSE06 missed the measured gap, mostly an edge of absorption, by 0.65 eV on average, and was usually too narrow.", "The remaining notes are on the crystal's structure and ground state.", "The gap in r²SCAN is typically 20 to 30% too narrow, by our tests."], "structure": {"cell": {"a": 7.008, "b": 16.356, "c": 5.461}, "sites": [["Y", "4c", 0.0938, 0.2837, 0.1324], ["Si", "2a", 0, 0, 0.5374], ["P", "4c", 0.088, 0.1692, 0.686], ["P", "4c", 0.1349, 0.4273, 0.6507], ["O", "2b", 0, 0.5, 0.5707], ["O", "4c", 0.0717, 0.0726, 0.7176], ["O", "4c", 0.0773, 0.7922, 0.8308], ["O", "4c", 0.0871, 0.1856, 0.4153], ["O", "4c", 0.093, 0.3981, 0.9033], ["O", "4c", 0.1226, 0.3656, 0.4512], ["O", "4c", 0.1645, 0.97, 0.3504], ["O", "4c", 0.2354, 0.6986, 0.1749]], "relaxed_in": "r²SCAN", "starting_structure": "a calculated one from the Materials Project"}, "values": {"refractive_index_at_long_wavelengths": 1.57, "electronic_permittivity": 2.47, "refractive_index_at_589_nm": 1.58, "refractive_index_at_589_nm_by_polarisation": {"along a": 1.56, "along b": 1.58, "along c": 1.61}, "birefringence_at_long_wavelengths": 0.04, "birefringence_at_589_nm": 0.041, "abbe_number": 75, "onset_of_direct_absorption_at_1_per_μm_eV": 8.36, "onset_above_band_gap_eV": 0.8, "onset_of_direct_absorption_at_10_per_μm_eV": 8.53, "direct_absorption_at_589_nm_per_μm": 0, "efficiency_of_an_ideal_solar_cell_0.5_μm_thick_by_direct_absorption_percent": 0.0}, "ground_state": {"method": "r²SCAN", "program": "dft", "energy_above_hull_meV_per_atom": 11, "magnetic_order": "none"}, "notes_on_the_results": {"notes": ["Every transition is moved up by 1.15 eV, which makes the least direct gap 7.72 eV, as in HSE06. The band gap in HSE06 is 7.56 eV, and without phonons nothing is absorbed between the two.", "The transition across r²SCAN's least direct gap, at Γ, is weak: its Kane energy 2|p|²/m is 0.04 eV, as a mean over polarisations (0.04 along a, 0.06 along b and 0.03 along c). That is summed over the 4 transitions within about 0.03 eV of the lowest. The first transition at that point whose mean Kane energy is 1 eV or more lies 1.09 eV higher.", "Direct absorption that is under 1 per μm, but can still matter in a thick piece, begins at the least direct gap of 7.72 eV.", "Some polarisation reaches 1 per μm at 8.34 eV, and at 8.45 eV all of them do, a spread of 0.12 eV. By axis, it is first reached at 8.35 eV along a, 8.45 eV along b and 8.34 eV along c.", "Up to 15 eV, the mean ε₂, smoothed, has peaks of 2.0 at 9.5 eV and 3.0 at 11.7 eV."]}, "run_times": {"this_property": ["HSE06 single point with band energies (44 atoms, 12 k-points, bands at 1 k-point): 54 s on 16 vCPUs (AMD EPYC).", "r²SCAN single point with independent-particle optics, 2 runs (44 atoms, 24 k-points): 42 s (1 k-point for the optics, 119 empty bands) and 9.9 min (171 empty bands) on 16 vCPUs (AMD EPYC).", "Together these used 3.1 vCPU-hours."]}}